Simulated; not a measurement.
{"step": "Ir(acac)(CO)2* → Ir(acac)(CO)* + CO*", "abbreviations": {"acac": "acetylacetonate, C5H7O2"}, "face": "Ir(211)", "about": "Part of a network of reactions for the thermal atomic layer deposition of Ir on itself. The slab was cut from the crystal at rev-vdW-DF2's lattice (a = 3.859 Å), and is 8.5 Å thick, with its lowest 50% of atoms held. It has (111) terraces three atoms wide, between (100) steps. In rev-vdW-DF2's tests of this slab with Cl, CO and an adatom, a finer k-mesh than the energies' moved an energy of adsorption by up to 0.008 eV (0.4%), a wider cell (where the site was the same) by 0.009 eV (0.5%), and more held layers by 0.02 eV (1.2%), where the percentages are of those energies' mean size.", "method": "Plane-wave PAW DFT in our DFT code. rev-vdW-DF2 made the structures and vibrations, from starts that learned potentials proposed, and r²SCAN+rVV10, optB88-vdW and RPBE are single points on those structures. optB88-vdW is close kin to rev-vdW-DF2, so their agreement shows little, and RPBE has no dispersion, so it binds large fragments too weakly. A star marks what is adsorbed. Each fragment is alone in its cell on a clean face, where a film that grows is crowded and rough. Energies are electronic, with no zero-point energy unless they say so. The slab is Ir120, with its lowest 60 atoms held, in a cell of 1.82 nm² by 27.5 Å, with a dipole correction. Its k-mesh is 2×2 shifted for structures and 2×2 shifted for energies, which are extrapolated from a Gaussian smearing of 0.2 eV. Each energy had a search for lower electronic states. rev-vdW-DF2's also tested for a magnet, and the other methods have spin only where it found one. Wavenumbers are with the slab held still, so by the reduced mass the stretch of a bond to one of its atoms is too low, by up to about half where that atom is much the lighter. Reactants and products are each at their lowest found, and apart, from runs that aren't among those timed here. For a metal complex that any cycle doses, a whole silane, H2, O2, O3 and N2O, that is only among the forms in which it lands from the gas. Free molecules and solids were relaxed in rev-vdW-DF2 too, in cells and meshes of their own, and each method has one cutoff for them and the slab. Atoms count as bonded within 1.22 times the sum of their covalent radii plus 0.1 Å, and hollows of different stacking aren't told apart.", "search": "The learned potential PET-MAD began 18 scans and 40 guesses with the bonds half made, and refined the lowest, which it also tried at 24 other places. Another learned potential climbed from 32 copies of the lowest tops. DFT tried 3 of the lowest paths, and a lower one may exist. Moves between sites and conformers are taken to be faster than the step. One calculator jumped between all these structures, which is the likely cause of any warning on its trajectory's energy.", "known_errors": ["Against 15 barriers of small molecules on Ru, Rh, Ir and NiAl, derived from measurements (three are those of functionals that match molecular beams, one of them RPBE), the mean absolute error was 0.41 eV (46% of the mean size) in rev-vdW-DF2, 0.50 (55%) in r²SCAN+rVV10, 0.35 (39%) in optB88-vdW and 0.16 (18%) in RPBE. On average rev-vdW-DF2 put the 7 from the gas 0.56 eV (77%) too low, the 5 splittings on the surface 0.29 eV (31%) too low and the 3 recombinations 0.28 eV (22%) too high. In rev-vdW-DF2, 29 differences between them of over 0.2 eV (0.87 on average) were 58% off, and 86% had the right sign. So rev-vdW-DF2 missed our pass mark (0.2 eV and 25%, with differences under 50% off and 85% right in sign). RPBE met it. Trends between faces are barely tested. No measured case had a halogen, a precursor or a large ligand, or was on Mo or a silicide.", "In all 26 whole reactions that were checked against tabulated enthalpies (of metal halides, carbonyls and RuO₄), all four methods put the way from the gaseous precursor to the film too far uphill, by a mean 1.6 to 1.9 eV a molecule (47% to 57% of the mean size). Their spread doesn't show this error, and how it's shared among the steps is unknown.", "A random 162 steps were searched again on PET-MAD alone, about three times as hard and from another seed. In rev-vdW-DF2 its top was over 0.1 eV lower (about 14% of a typical barrier) in 24, and that much higher in 11. Only 10 of the lower ones were converged saddles that lead to the products, and those were at most 0.5 eV lower.", "As a test of the program alone, VASP made r²SCAN+rVV10 single points on the same structures for 1099 steps of smaller fragments without spin. Its barriers differed from our DFT code's by a mean 0.004 eV (0.6% of their mean size), and by at most 0.03."], "outcome": "The top is a saddle that was converged on DFT's forces, with a negative curvature along its mode. DFT relaxations from its two sides gave the structures before and after it. Those could stop at 0.05 eV/Å, so either may be a shelf and no true minimum.", "top_above_the_reactants_eV": {"rev-vdW-DF2": 0.02, "r²SCAN+rVV10": 0.0, "optB88-vdW": 0.01, "RPBE": -0.01, "range": "0.03 eV, of values near zero (0.02 eV without RPBE)"}, "top_above_the_free_molecule_eV": {"rev-vdW-DF2": -4.34, "r²SCAN+rVV10": -5.09, "optB88-vdW": -4.24, "RPBE": -1.99, "range": "3.10 eV, 79% of their mean size (0.85 eV without RPBE)", "signs": "agree"}, "reaction_energy_eV": {"rev-vdW-DF2": -0.58, "r²SCAN+rVV10": -0.63, "optB88-vdW": -0.56, "RPBE": -0.76, "range": "0.20 eV, 32% of their mean size (0.07 eV without RPBE)", "signs": "agree"}, "rates": {"about": "By transition-state theory, at kT/h over the highest in free energy of the top and the two sides, with no tunnelling, diffusion or count of equivalent paths. Where two fragments meet, a constant is per site, and is to be multiplied by both coverages. The adsorbate's atoms vibrate harmonically on a rigid slab, with imaginary modes and those under 50 cm⁻¹ raised to that, which understates the entropy of what is loosely bound.", "°C": [200, 300, 400], "forward": {"rev-vdW-DF2_zero_point_change_to_the_top_eV": -0.01, "rev-vdW-DF2_prefactor_over_the_top_at_300_°C_per_s": "4.4e+12", "log10_rate_constant_per_s": {"rev-vdW-DF2": [12.5, 12.6, 12.6], "r²SCAN+rVV10": [12.7, 12.7, 12.7], "optB88-vdW": [12.7, 12.7, 12.7], "RPBE": [12.9, 12.9, 12.9], "range": [0.4, 0.3, 0.3], "range_without_RPBE": [0.2, 0.1, 0.1]}}, "backward": {"rev-vdW-DF2_zero_point_change_to_the_top_eV": -0.03, "rev-vdW-DF2_prefactor_over_the_top_at_300_°C_per_s": "5.3e+12", "log10_rate_constant_per_s": {"rev-vdW-DF2": [6.6, 7.7, 8.5], "r²SCAN+rVV10": [6.2, 7.4, 8.2], "optB88-vdW": [6.9, 8.0, 8.7], "RPBE": [5.0, 6.4, 7.4], "range": [1.9, 1.6, 1.3], "range_without_RPBE": [0.7, 0.6, 0.5]}}, "from_the_gas": {"about": "Of an ideal gas that is trapped at every collision, and then either leaves or takes this step, on 15 sites a nm².", "collisions_per_site_and_s_at_10_Pa": [4300.0, 3900.0, 3600.0], "log10_chance_per_collision": {"rev-vdW-DF2": [0.0, 0.0, 0.0], "r²SCAN+rVV10": [0.0, 0.0, 0.0], "optB88-vdW": [0.0, 0.0, 0.0], "RPBE": [0.0, 0.0, 0.0], "range": [0.0, 0.0, 0.0], "range_without_RPBE": [0.0, 0.0, 0.0]}}}, "in_rev-vdW-DF2": {"apart": {"Ir(acac)(CO)2*": "Ir to 5 Ir; C to 1 Ir (×3); O to 1 Ir", "Ir(acac)(CO)*": "Ir to 5 Ir; C to 1 Ir (×2); O to 1 Ir", "CO*": "C to 1 Ir"}, "along_the_path": {"before": {"eV_against_the_top_on_the_structures_mesh": -0.02, "parting_Ir1–C16_Å": 2.11, "bonded": "Ir to 5 Ir; C to 1 Ir (×3); O to 1 Ir"}, "top": {"eV_against_the_top_on_the_structures_mesh": 0.0, "parting_Ir1–C16_Å": 2.34, "bonded": "Ir to 5 Ir; C to 1 Ir (×3); O to 1 Ir"}, "after": {"eV_against_the_top_on_the_structures_mesh": -0.22, "parting_Ir1–C16_Å": 3.29, "bonded": "Ir to 5 Ir; C to 1 Ir (×3); O to 1 Ir"}}, "at_the_top": {"bonds_to_the_slab_Å": {"Ir1–Ir(s)": [2.64, 2.69, 2.78, 2.81, 2.83], "C6–Ir(s)": [2.29], "O7–Ir(s)": [1.99], "C8–Ir(s)": [2.19], "C16–Ir(s)": [1.92]}, "own_bonds_Å": {"C2–C6": 1.51, "C6–O7": 1.35, "C6–C8": 1.45, "C8–C10": 1.47, "C10–C11": 1.5, "Ir1–O15": 2.31, "C10–O15": 1.25, "Ir1–C16": 2.34, "C16–O17": 1.17, "Ir1–C18": 1.85, "C18–O19": 1.16}, "bader_charge_e": -0.47, "bader_charges_e": {"Ir1": 0.38, "C2": 0.03, "C6": 0.55, "O7": -0.96, "C8": -0.12, "C10": 0.87, "C11": -0.01, "O15": -1.09, "C16": 0.83, "O17": -1.08, "C18": 0.97, "O19": -1.09}, "work_function_eV": {"clean": 5.53, "with_it": 5.28}, "d_band_centre_of_the_bonded_atoms_when_clean_eV": -2.05, "largest_move_of_a_slab_atom_Å": 0.16, "wavenumbers_cm-1": "156i 44 60 69 70 83 84 88 105 119 126 138 147 165 213 213 237 320 326 373 400 405 427 443 459 483 502 539 592 612 820 862 886 963 985 992 998 1130 1173 1249 1331 1350 1375 1401 1410 1418 1423 1505 1851 1984 2927 2934 2989 2995 3034 3038 3046", "structure_Å": "Ir1 0.00 0.00 0.95; C2 6.08 2.05 2.51; H3 6.87 1.59 1.89; H4 6.17 3.14 2.44; H5 6.24 1.73 3.55; C6 4.72 1.56 2.07; O7 4.61 0.22 2.00; C8 3.58 2.44 2.23; H9 3.83 3.42 2.65; C10 2.15 2.11 2.33; C11 1.20 3.22 2.68; H12 1.66 4.21 2.66; H13 0.34 3.21 1.99; H14 0.80 3.02 3.69; O15 1.73 0.94 2.16; C16 -1.80 1.12 1.94; O17 -1.78 1.38 3.08; C18 0.22 -1.38 2.16; O19 0.39 -2.26 2.90; Ir(s) 0.31 -1.14 -1.41; Ir(s) -0.23 1.57 -1.33; Ir(s) 2.18 0.63 -0.71; Ir(s) -1.95 -1.60 0.00; Ir(s) -2.47 1.13 0.14; Ir(s) 4.03 2.48 0.09; Ir(s) 4.58 -0.25 0.07"}}, "notes": ["Whatever has over nine atoms other than H is in a wider cell than the rest. Each energy is taken against its own cell's clean slab."], "run_times": ["a search for a fragment's poses with the learned potential PET-MAD (139 atoms): 2,344 s on 16 vCPUs (Intel Xeon).", "a search for a step's saddles with the learned potential PET-MAD (139 atoms): 1,364 s on 16 vCPUs (AMD EPYC).", "rev-vdW-DF2 search for a saddle and its ends in our DFT code, with the learned potential PET-MAD choosing the steps (139 atoms): 7,053 s on 16 vCPUs (Intel Xeon).", "rev-vdW-DF2 relaxation of a slab in our DFT code (120 atoms): 117 s on 16 vCPUs (AMD EPYC).", "rev-vdW-DF2 single point on a slab in our DFT code, with a search for lower electronic states, 3 runs (120 to 139 atoms): 104 to 1,581 s each on 16 vCPUs (AMD EPYC, Intel Xeon).", "r²SCAN+rVV10 single point on a slab in our DFT code, with a search for lower electronic states, 2 runs (120 to 139 atoms): 311 to 844 s each on 16 vCPUs (AMD EPYC, Intel Xeon).", "optB88-vdW single point on a slab in our DFT code, with a search for lower electronic states, 2 runs (120 to 139 atoms): 120 to 161 s each on 16 vCPUs (AMD EPYC).", "RPBE single point on a slab in our DFT code, with a search for lower electronic states, 2 runs (120 to 139 atoms): 76 to 104 s each on 16 vCPUs (AMD EPYC).", "searches for saddles and their ends with a learned potential, and not DFT (139 atoms): 36 s on one shared H100.", "rev-vdW-DF2 force constants of an adsorbate by finite differences in our DFT code, 4 runs (139 atoms): 1,537 to 5,174 s each on 16 vCPUs (AMD EPYC, Intel Xeon)."]}